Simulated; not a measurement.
{"formula": "MnWO4", "space_group": "P2/c", "property": "surface energy and band edges", "of": {"face": "(0 1 0)", "termination": "2 O, with Mn at 0.32 Å beneath it as cut"}, "method": {"name": "r²SCAN+U (U = 1.7 eV on Mn and 3 eV on W) on a slab, with HSE06 for the band edges that are marked so", "program": "dft", "known_error": "Magnets with a gap are untested, and on ten faces of other crystals ionisation energies were on average 0.8 eV too low in r²SCAN and 0.4 eV off in HSE06, and up to 1.7 and 1.1 too low. No slab in those tests had a U."}, "notes": ["The slab was started in the crystal's magnetic order, and no other was tried at the face.", "The moments are sizes, for each element's outermost atoms, however deep those lie. Each is within a sphere whose radius is about 0.4 of its atom's shortest bond, so a change in that bond at the face changes the value by that alone.", "The cut breaks 16.6 Mn–O (2.27 Å) bonds per nm², for the two new faces together.", "With a U, the d or f electrons at a face may have several states, and no other was sought.", "The slab is bare and stoichiometric. A learned potential (PET-OMat) chose its cut and starting positions, from which r²SCAN+U relaxed it, with its middle held. A reconstruction may have been missed.", "The values leave out spin–orbit coupling.", "The remaining notes are on the crystal's structure and ground state.", "In our tests on oxides of divalent Mn or Ni, the gap in r²SCAN with a U was mostly too narrow, by up to 1.8 eV.", "r²SCAN+U can choose the wrong magnetic order, or give one to a crystal that really has none."], "structure": {"cell": {"a": 4.824, "b": 5.772, "c": 5, "beta": 91.1}, "sites": [["Mn", "2e", 0, 0.1816, 0.25], ["W", "2f", 0.5, 0.6799, 0.25], ["O", "4g", 0.2483, 0.1263, 0.6048], ["O", "4g", 0.2898, 0.3969, 0.0578]], "relaxed_in": "r²SCAN+U (U = 1.7 eV on Mn and 3 eV on W)", "starting_structure": "a measured one from the Crystallography Open Database", "slab": {"atoms": 72, "thickness_A": 17.3, "surface_cell": {"a": 5.0, "b": 9.65, "gamma": 88.9}}}, "values": {"surface_energy_J_per_m2": 0.53, "ionisation_energy_eV": 5.96, "electron_affinity_eV": 3.38, "ionisation_energy_hse06_eV": 6.55, "electron_affinity_hse06_eV": 3.19, "gap_at_face_eV": 2.58, "tensile_surface_stress_averaged_over_directions_N_per_m": 1.2, "outer_atoms_move_out_from_slab_middle_A": {"O": 0.01}, "moment_within_spheres_of_topmost_atoms_μB": {"Mn": 4.07}, "their_moment_within_spheres_in_the_crystal_μB": {"Mn": 4.18}}, "ground_state": {"method": "r²SCAN+U", "program": "dft", "energy_above_hull_meV_per_atom": 0, "magnetic_order": "antiferromagnetic"}, "run_times": {"this_property": ["The learned potential PET-OMat, first guess at the structure, which DFT may not use (24 atoms): 10 s on 4 vCPUs (Intel Xeon).", "The learned potential PET-OMat, screening and relaxations of candidate slabs, 4 runs: from 2.0 min (at most 96 atoms, 1 face) to 8.7 min (at most 200 atoms, 4 faces) on 16 vCPUs, summing to 17 min.", "r²SCAN+U relaxation in a fixed cell (48 atoms, 8 k-points, spin-polarised, cell with vacuum, 5 steps): 4.0 min on 4 vCPUs (Intel Xeon Platinum 8259CL).", "r²SCAN+U relaxation in a fixed cell, 5 runs (spin-polarised, cell with vacuum): from 69 s (72 atoms, 6 k-points, 7 steps) to 4.3 min (120 atoms, 8 k-points, 7 steps) on 16 vCPUs (AMD EPYC), summing to 13 min.", "r²SCAN+U single point, 2 runs (spin-polarised): 24 s (24 atoms, 75 k-points) and 7.6 min (48 atoms, 15 k-points, cell with vacuum) on 4 vCPUs.", "r²SCAN+U single point, 10 runs (spin-polarised): from 13 s (24 atoms, 63 k-points) to 2.2 min (120 atoms, 10 k-points, cell with vacuum) on 16 vCPUs (AMD EPYC), summing to 8.0 min.", "r²SCAN+U single point with band energies, 3 runs (spin-polarised, cell with vacuum): from 92 s (72 atoms, 15 k-points, bands at 22 k-points) to 5.5 min (120 atoms, 10 k-points, bands at 22 k-points) on 16 vCPUs (AMD EPYC), summing to 10 min.", "r²SCAN+U single point with band energies (24 atoms, 30 k-points, bands at 1 k-point, spin-polarised): 25 s on 4 vCPUs (AMD EPYC).", "HSE06 single point with band energies (24 atoms, 30 k-points, bands at 4 k-points, spin-polarised): 33 s on 16 vCPUs (AMD EPYC 9R05).", "HSE06 single point, 2 runs (spin-polarised, cell with vacuum): 31 min (48 atoms, 6 k-points) and 60 min (72 atoms, 3 k-points) on 16 vCPUs (AMD EPYC).", "HSE06 single point (72 atoms, 4 k-points, spin-polarised, cell with vacuum): 54 min on 32 vCPUs (AMD EPYC).", "Together these used 67 vCPU-hours.", "These runs were for 3 cuts of its faces together."]}}